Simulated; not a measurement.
{"property": "binding energies and charge levels of a defect pair", "host": "zinc-blende InP", "formula": "InP", "space_group": "F-43m", "defect": "Si on a site of In next to an interstitial H", "symbol": "Si_In–H_i", "method": "The defects' values and the gaps are calculated by DFT, and not measured. The main ones are the hybrid HSE06's, with r²SCAN's beside them where those were obtained. The program is the DFT code, a plane-wave PAW code, at 420 eV, with one mean-value k-point in each supercell. In every functional the cell is held at r²SCAN's lattice, and the host's sites and the distances between them are r²SCAN's. At each charge r²SCAN relaxed many starts in the small cell (sites, bonds made or broken, spins and random moves), and the best of those in the main cell. HSE06 then relaxed the best few at the charges that might be stable, with further starts where a carrier might settle on one atom. In the main cell the lowest states' energies add r²SCAN's change from that k-point to a 2×2×2 mesh. Charged cells have Kumagai and Oba's correction (Phys. Rev. B 89, 195205), by our own code, with the static permittivity. Band edges are the perfect crystal's in the same functional, a hybrid's from a coarse mesh plus r²SCAN's change to a fine one, and they aren't shifted to the measured gap. As a check of the size, r²SCAN's lowest structures were relaxed again in the large cell. There is no spin–orbit coupling, dispersion term or vibrational energy. Each run's spin is collinear and fixed. Open shells with no net spin were tried only on dangling bonds in a covalent crystal, or where some moments had turned over by themselves. Holes on separate anions were mostly tried only with parallel spins, so their net spin is undecided.", "known_error": "Against 60 measured levels of pairs, most of them in Si and none a deep one in an oxide, this method's HSE06 missed by 0.09 eV on average and by at most 0.42, so close levels or spins may be in the wrong order, and 14 of the 60 came out metastable or at or beyond a band's edge. Against 18 measured binding energies HSE06 missed by 0.21 eV on average and by at most 0.74, nearly always binding too strongly. Other functionals' values weren't checked against measurements. Levels in wide-gap oxides and nitrides are probably less sure, since they move with the share of exact exchange. The large cell moved about 95% of r²SCAN's levels and bindings by 0.09 eV or less, though it tends to move a layered host's further. Searching 61 defects again, with three times the random moves, found a lower state in HSE06 for 5 of them, by 0.2 to 0.5 eV, and at 7 of 183 stable charges.", "definitions": "The two parts are nearest neighbours of their kinds of site, and an interstitial lies beside its partner or on an atom beside it. A binding energy is the separate parts' energy less the pair's, so it's positive where they attract. At a fixed charge the parts share it in the cheapest way that their counted states allow, which may leave a hole (h⁺) or an electron (e⁻) to the crystal. At a given Fermi level each has its own stable charge, and electrons come and go at that level. A neutral defect is the lowest of its neutral state and its charged ones with their carriers given to the crystal, at the band's edge or self-trapped. Each charge has the lowest sites, shape and spin that were found for it, so a level may join states on unlike sites. Levels are thermodynamic. Stable charges, structures and unlabelled values are HSE06's. A level at or just beyond an edge is of a localised state, and may lie inside the real gap, above all where HSE06's is too narrow. Another functional's values are for the same charges, from its own valence band, and may lie outside its own gap. They're left out where no such state was obtained in it, or its lowest isn't counted. A state isn't counted if a carrier has over 30% of its weight spread on the far half of the atoms, so shallow, hydrogen-like levels are missing, and such a donor or acceptor shows as charged across the gap. Nor is one in which the host breaks down at an extreme charge, by joining its anions with more holes than the parts bring or by further atoms leaving their sites, though most that have a milder charge's shape do count, as do most pairs with v_O at +2. Such states weren't searched in full. A state's energy is its cell's less the perfect cell's, with its electrons exchanged at the valence band's top and no reservoir for its atoms. Its nearest atoms are in Å from its middle. An atom's moment is the spin in its share of the cell, which can be a neighbour's dangling bond's. A small v is a vacancy.", "notes_with_values_in_HSE06_unless_they_name_another_method": [], "band_gap_eV": {"HSE06": 1.35, "r2SCAN": 1.03}, "binding_energies": {"at_fixed_charge": [{"reaction": "Si_In(+1) + H_i(+1) → Si_In–H_i(+2)", "binding_eV": {"HSE06": -0.16, "r2SCAN": -0.17, "r2SCAN_in_the_large_cell": -0.18}}, {"reaction": "Si_In(+1) + H_i(-1) → Si_In–H_i(0)", "binding_eV": {"HSE06": 0.95, "r2SCAN": 0.92, "r2SCAN_in_the_large_cell": 0.92}}], "by_fermi_level_in_HSE06": [{"fermi_level": "the valence band's top", "reaction": "Si_In(+1) + H_i(+1) → Si_In–H_i(+2)", "binding_eV": {"HSE06": -0.16}}, {"fermi_level": "mid-gap", "reaction": "Si_In(+1) + H_i(+1) → Si_In–H_i(+2)", "binding_eV": {"HSE06": -0.16}}, {"fermi_level": "the conduction band's bottom", "reaction": "Si_In(+1) + H_i(-1) → Si_In–H_i(0)", "binding_eV": {"HSE06": 0.95}}], "between_neutral_defects_in_HSE06": {"binding_eV": {"HSE06": 1.0}, "with_their_carriers_in_the_crystal": ["Si_In(+1)", "H_i(+1)"]}}, "stable_charges_in_HSE06": [2, 0], "charge_transition_levels": [{"transition": "(+2/0)", "above_valence_band_eV": {"HSE06": 0.77, "r2SCAN": 0.49, "r2SCAN_in_the_large_cell": 0.49}, "below_conduction_band_in_HSE06_eV": 0.58}], "levels_of_metastable_charges_between": [{"transition": "(+2/+1)", "above_valence_band_eV": {"HSE06": 1.15, "r2SCAN": 0.83}, "below_conduction_band_in_HSE06_eV": 0.2}, {"transition": "(+1/0)", "above_valence_band_eV": {"HSE06": 0.39, "r2SCAN": 0.14}, "below_conduction_band_in_HSE06_eV": 0.97}], "parts_alone": {"Si_In": {"stable_charges_in_HSE06": [1], "charge_transition_levels": []}, "H_i": {"stable_charges_in_HSE06": [1, -1], "charge_transition_levels": [{"transition": "(+1/-1)", "above_valence_band_eV": {"HSE06": 1.33, "r2SCAN": 1.03, "r2SCAN_in_the_large_cell": 1.03}, "below_conduction_band_in_HSE06_eV": 0.03}], "levels_of_metastable_charges_between": [{"transition": "(0/-1)", "above_valence_band_eV": {"HSE06": 1.02, "r2SCAN": 0.75, "r2SCAN_in_the_large_cell": 0.75}, "below_conduction_band_in_HSE06_eV": 0.33}]}}, "states": [{"method": "HSE06, with r²SCAN's change to the finer mesh in its energy", "charge": 2, "stable_for_fermi_levels_eV": [0.0, 0.77], "net_spin_μB": 0, "structure": "One Si lies on a 4-fold site of In, with 4 P at 2.28 to 2.31 Å and 1 H at 2.82 Å. One H lies between the sites, with 1 P at 1.42 Å. Those two atoms are 2.82 Å apart. Of the host's other atoms, these have drawn apart: In–P from 2.56 to 3.64 Å.", "energy_eV": {"HSE06": 4949.537}, "of_which_Kumagai_Oba_correction_eV": 0.301, "nearest_atoms": ["Si 0.26 -0.98 0.98", "H -0.26 0.98 -0.98", "P -1.25 0.26 -0.25", "P -1.10 -2.27 2.27", "In 0.57 2.49 -2.48", "P 1.58 -2.21 -0.45", "P 1.58 0.46 2.22", "In -2.73 -0.97 -2.11", "P 1.75 0.61 -3.62", "In -2.73 2.11 0.97", "P 1.75 3.63 -0.61"], "next_state_found": {"method": "HSE06", "higher_by_eV": {"HSE06": 0.33}, "net_spin_μB": 0, "structure": "One Si lies on a 4-fold site of In, with 4 P at 2.29 to 2.32 Å and 1 H at 2.66 Å. One H lies between the sites, with 1 P at 1.42 Å. Those two atoms are 2.66 Å apart. Of the host's other atoms, these have drawn apart: In–P from 2.56 to 3.51 Å."}}, {"method": "HSE06, with r²SCAN's change to the finer mesh in its energy", "charge": 1, "stable_for_fermi_levels_eV": null, "net_spin_μB": 1, "structure": "One H lies between the sites, with 1 P at 1.59 Å and 1 Si at 1.75 Å. One Si lies 0.40 Å from a 4-fold site of In, with 1 H at 1.75 Å and 3 P at 2.28 Å. Those two atoms are 1.75 Å apart. Its largest moments, in μB, are 0.30 on P, 0.24 on Si and 0.15 on H.", "energy_eV": {"HSE06": 4950.686}, "of_which_Kumagai_Oba_correction_eV": 0.064}, {"method": "HSE06, with r²SCAN's change to the finer mesh in its energy", "charge": 0, "stable_for_fermi_levels_eV": [0.77, 1.35], "net_spin_μB": 0, "structure": "One H lies between the sites, with 1 Si at 1.53 Å, 3 In at 2.67 Å and 6 P at 2.71 to 3.16 Å. One Si lies 0.69 Å from a 4-fold site of In, with 1 H at 1.53 Å and 4 P at 2.31 to 2.86 Å. Those two atoms are 1.53 Å apart.", "energy_eV": {"HSE06": 4951.072}, "of_which_Kumagai_Oba_correction_eV": 0, "nearest_atoms": ["H 0.44 -0.44 0.44", "Si -0.44 0.44 -0.44", "P 0.57 -0.56 -2.26", "P -2.26 -0.56 0.56", "P 0.56 2.26 0.56", "In -0.85 -2.10 2.10", "In 2.10 0.85 2.10", "In 2.10 -2.10 -0.85", "P -2.09 2.09 -2.10", "P 0.63 -0.63 3.59", "P 0.63 -3.59 0.63", "P 3.59 -0.63 0.63"], "next_state_found": {"method": "HSE06", "higher_by_eV": {"HSE06": 0.69}, "net_spin_μB": 0, "structure": "One H lies between the sites, with 1 Si at 1.50 Å and 1 P at 2.00 Å. One Si lies 0.47 Å from a 4-fold site of In, with 1 H at 1.50 Å and 3 P at 2.29 Å. Those two atoms are 1.50 Å apart."}}], "search": {"charges_tried": [-2, -1, 0, 1, 2, 3, 4], "r2SCAN_relaxations_in_the_small_cell": 352, "r2SCAN_relaxations_in_the_main_cell": 29, "HSE06_relaxations": 9}, "host_crystal": {"lattice": "relaxed in r²SCAN", "primitive_cell_Å": ["2.9536 -2.9536 0.0000", "-2.9536 0.0000 -2.9536", "2.9536 2.9536 0.0000"], "atoms_Å": ["In 0.0000 0.0000 0.0000", "P 1.4768 -1.4768 -1.4768"], "static_permittivity_in_r2SCAN_xx_yy_zz": [12.7, 12.7, 12.7], "supercells": {"small": {"atoms": 64, "nearest_image_Å": 11.8}, "main": {"atoms": 216, "nearest_image_Å": 17.7, "matrix": [[-3, -6, -3], [-3, 0, 3], [-3, 0, -3]], "k_point": [0.23, -0.23, -0.25]}, "large": {"atoms": 512, "nearest_image_Å": 23.6}}}, "run_times": ["search of many r²SCAN relaxations, four at a time, in the small cell, 11 runs (64 to 65 atoms): 886 to 1,786 s each on 16 vCPUs (AMD EPYC, Intel Xeon).", "r²SCAN relaxation, in the main cell, 30 runs: 4 to 10 s each on one H100.", "HSE06 band edges, in the primitive cell (2 atoms): 10 s on 32 vCPUs (AMD EPYC).", "r²SCAN band edges, in the primitive cell, 2 runs (2 atoms): 5 to 24 s each on 32 vCPUs (AMD EPYC).", "HSE06 relaxation, in the main cell, 10 runs: 12 to 37 s each on one H100.", "r²SCAN single point, in the main cell on 2×2×2 k-points, 11 runs: 8 to 16 s each on one H100.", "r²SCAN single point, in the main cell, 5 runs: 4 to 7 s each on one H100.", "r²SCAN relaxation, in the large cell, 3 runs: 12 to 18 s each on one H100."]}